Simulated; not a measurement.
{"step": "cyclo[C(CHCH3)CHCHCHCH]* → cyclo[C(CCH3)CHCHCHCH]* + H*", "face": "NiAl(110)", "about": "Part of a network of reactions for the thermal atomic layer deposition of NiAl on itself. The slab was cut from the crystal at rev-vdW-DF2's lattice (a = 2.881 Å), and is 6.2 Å thick, with its lowest 50% of atoms held and Al and Ni outermost. In rev-vdW-DF2 it had the lowest surface energy of 8 endings of 5 low-index faces that aren't polar, each in its smallest cell, at chemical potentials midway between those of the film's equilibria with its two neighbouring solids. In rev-vdW-DF2's tests of this slab with Cl, CO and an adatom, a finer k-mesh than the energies' moved an energy of adsorption by up to 0.02 eV (1.2%), a wider cell (where the site was the same) by 0.01 eV (1.1%), and more held layers by 0.04 eV (2.9%), where the percentages are of those energies' mean size.", "method": "Plane-wave PAW DFT in our DFT code. rev-vdW-DF2 made the structures and vibrations, from starts that learned potentials proposed, and r²SCAN+rVV10, optB88-vdW and RPBE are single points on those structures. optB88-vdW is close kin to rev-vdW-DF2, so their agreement shows little, and RPBE has no dispersion, so it binds large fragments too weakly. A star marks what is adsorbed. Each fragment is alone in its cell on a clean face, where a film that grows is crowded and rough. Energies are electronic, with no zero-point energy unless they say so. The slab is Al32Ni32, with its lowest 32 atoms held, in a cell of 0.94 nm² by 22.5 Å, with a dipole correction. Its k-mesh is 2×2 shifted for structures and 3×3 for energies, which are extrapolated from a Gaussian smearing of 0.2 eV. Each energy had a search for lower electronic states. rev-vdW-DF2's also tested for a magnet, and the other methods have spin only where it found one. Wavenumbers are with the slab held still, so by the reduced mass the stretch of a bond to one of its atoms is too low, by up to about half where that atom is much the lighter. Reactants and products are each at their lowest found, and apart, from runs that aren't among those timed here. Free molecules and solids were relaxed in rev-vdW-DF2 too, in cells and meshes of their own, and each method has one cutoff for them and the slab. Atoms count as bonded within 1.22 times the sum of their covalent radii plus 0.1 Å, and hollows of different stacking aren't told apart.", "search": "The learned potential PET-MAD began 18 scans and 40 guesses with the bonds half made, and refined the lowest, which it also tried at 24 other places. Another learned potential climbed from 32 copies of the lowest tops. DFT tried 2 of the lowest paths, and a lower one may exist. Moves between sites and conformers are taken to be faster than the step. One calculator jumped between all these structures, which is the likely cause of any warning on its trajectory's energy.", "known_errors": ["Against 15 barriers of small molecules on Ru, Rh, Ir and NiAl, derived from measurements (three are those of functionals that match molecular beams, one of them RPBE), the mean absolute error was 0.41 eV (46% of the mean size) in rev-vdW-DF2, 0.50 (55%) in r²SCAN+rVV10, 0.35 (39%) in optB88-vdW and 0.16 (18%) in RPBE. On average rev-vdW-DF2 put the 7 from the gas 0.56 eV (77%) too low, the 5 splittings on the surface 0.29 eV (31%) too low and the 3 recombinations 0.28 eV (22%) too high. In rev-vdW-DF2, 29 differences between them of over 0.2 eV (0.87 on average) were 58% off, and 86% had the right sign. So rev-vdW-DF2 missed our pass mark (0.2 eV and 25%, with differences under 50% off and 85% right in sign). RPBE met it. Trends between faces are barely tested. No measured case had a halogen, a precursor or a large ligand, or was on Mo or a silicide.", "A random 162 steps were searched again on PET-MAD alone, about three times as hard and from another seed. In rev-vdW-DF2 its top was over 0.1 eV lower (about 14% of a typical barrier) in 24, and that much higher in 11. Only 10 of the lower ones were converged saddles that lead to the products, and those were at most 0.5 eV lower.", "As a test of the program alone, VASP made r²SCAN+rVV10 single points on the same structures for 1099 steps of smaller fragments without spin. Its barriers differed from our DFT code's by a mean 0.004 eV (0.6% of their mean size), and by at most 0.03."], "outcome": "The top is a saddle that was converged on DFT's forces, with a negative curvature along its mode. DFT relaxations from its two sides gave the structures before and after it. Those could stop at 0.05 eV/Å, so either may be a shelf and no true minimum.", "top_above_the_reactants_eV": {"rev-vdW-DF2": 1.07, "r²SCAN+rVV10": 1.1, "optB88-vdW": 1.09, "RPBE": 1.13, "range": "0.06 eV, 5% of their mean size (0.03 eV without RPBE)"}, "top_above_the_free_molecule_eV": {"rev-vdW-DF2": -0.27, "r²SCAN+rVV10": -0.51, "optB88-vdW": -0.16, "RPBE": 1.41, "range": "1.92 eV, 327% of their mean size (0.35 eV without RPBE)", "signs": "differ, but only by RPBE's"}, "reaction_energy_eV": {"rev-vdW-DF2": 0.55, "r²SCAN+rVV10": 0.45, "optB88-vdW": 0.58, "RPBE": 0.56, "range": "0.13 eV, 24% of their mean size (0.13 eV without RPBE)", "signs": "agree"}, "rates": {"about": "By transition-state theory, at kT/h over the highest in free energy of the top and the two sides, with no tunnelling, diffusion or count of equivalent paths. Where two fragments meet, a constant is per site, and is to be multiplied by both coverages. The adsorbate's atoms vibrate harmonically on a rigid slab, with imaginary modes and those under 50 cm⁻¹ raised to that, which understates the entropy of what is loosely bound.", "°C": [200, 300, 400], "forward": {"rev-vdW-DF2_zero_point_change_to_the_top_eV": -0.14, "rev-vdW-DF2_prefactor_over_the_top_at_300_°C_per_s": "8.0e+12", "log10_rate_constant_per_s": {"rev-vdW-DF2": [3.0, 4.8, 6.1], "r²SCAN+rVV10": [2.6, 4.5, 5.8], "optB88-vdW": [2.7, 4.6, 5.9], "RPBE": [2.3, 4.2, 5.6], "range": [0.7, 0.6, 0.5], "range_without_RPBE": [0.4, 0.3, 0.3]}}, "backward": {"rev-vdW-DF2_zero_point_change_to_the_top_eV": 0.01, "rev-vdW-DF2_prefactor_over_the_top_at_300_°C_per_s": "5.8e+12", "log10_rate_constant_per_s": {"rev-vdW-DF2": [7.2, 8.2, 8.9], "r²SCAN+rVV10": [5.7, 7.0, 7.9], "optB88-vdW": [7.2, 8.2, 8.9], "RPBE": [6.6, 7.7, 8.5], "range": [1.5, 1.2, 1.0], "range_without_RPBE": [1.5, 1.2, 1.0]}}, "from_the_gas": {"about": "Of an ideal gas that is trapped at every collision, and then either leaves or takes this step, on 15 sites a nm².", "collisions_per_site_and_s_at_10_Pa": [8400.0, 7600.0, 7100.0], "log10_chance_per_collision": {"rev-vdW-DF2": [-1.6, -2.3, -2.7], "r²SCAN+rVV10": [-0.1, -0.4, -0.9], "optB88-vdW": [-2.8, -3.2, -3.5], "RPBE": [-19.6, -17.1, -15.3], "range": [19.5, 16.7, 14.4], "range_without_RPBE": [2.7, 2.8, 2.6]}}}, "in_rev-vdW-DF2": {"apart": {"cyclo[C(CHCH3)CHCHCHCH]*": "C to 1 Al (×2); C to 1 Ni (×2); C to 1 Al and 1 Ni", "cyclo[C(CCH3)CHCHCHCH]*": "C to 1 Al and 1 Ni (×2); C to 1 Ni; C to 1 Al", "H*": "H to 1 Al and 2 Ni"}, "along_the_path": {"before": {"eV_against_the_top_on_the_structures_mesh": -0.77, "parting_C5–H6_Å": 1.1, "bonded": "C to 1 Al (×3); C to 1 Ni (×2)"}, "top": {"eV_against_the_top_on_the_structures_mesh": 0.0, "parting_C5–H6_Å": 1.78, "bonded": "C to 1 Al and 1 Ni; H to 1 Ni; C to 1 Ni (×2); C to 1 Al"}, "after": {"eV_against_the_top_on_the_structures_mesh": -0.4, "parting_C5–H6_Å": 2.79, "bonded": "C to 1 Al and 1 Ni (×2); H to 1 Al and 2 Ni; C to 1 Ni; C to 1 Al (×2)"}}, "at_the_top": {"bonds_to_the_slab_Å": {"C5–Al(s)": [2.04], "C5–Ni(s)": [2.1], "H6–Ni(s)": [1.48], "C7–Ni(s)": [2.32], "C8–Ni(s)": [2.15], "C14–Al(s)": [2.2]}, "own_bonds_Å": {"C1–C5": 1.53, "C5–C7": 1.49, "C7–C8": 1.44, "C8–C10": 1.46, "C10–C12": 1.39, "C7–C14": 1.46, "C12–C14": 1.44}, "bader_charge_e": -1.5, "bader_charges_e": {"C1": 0.03, "C5": -0.67, "C7": -0.12, "C8": -0.13, "C10": -0.2, "C12": -0.06, "C14": -0.4}, "work_function_eV": {"clean": 4.89, "with_it": 4.2}, "d_band_centre_of_the_bonded_atoms_when_clean_eV": -1.53, "largest_move_of_a_slab_atom_Å": 0.25, "wavenumbers_cm-1": "735i 84 107 148 167 205 213 218 243 273 408 508 556 575 621 653 676 735 786 814 857 867 972 988 1000 1029 1037 1069 1152 1183 1266 1339 1349 1365 1410 1425 1428 1950 2889 2950 2959 3072 3085 3112 3128", "structure_Å": "C1 0.00 0.00 2.84; H2 1.05 0.26 2.61; H3 -0.42 0.82 3.46; H4 0.02 -0.91 3.47; C5 -0.81 -0.27 1.58; H6 -1.01 1.49 1.30; C7 -2.26 -0.52 1.85; C8 -2.89 -1.80 2.01; H9 -2.33 -2.70 2.26; C10 -4.26 -1.57 2.46; H11 -4.95 -2.35 2.76; C12 -4.45 -0.20 2.60; H13 -5.38 0.29 2.91; C14 -3.26 0.49 2.20; H15 -3.00 1.50 2.51; Al(s) -0.03 -1.46 0.12; Ni(s) -0.74 1.03 -0.08; Ni(s) -2.74 -1.64 -0.13; Al(s) -3.41 0.91 0.04"}}, "notes": ["In RPBE the reactant lies above the free molecule at this structure, so that method's rates here mean little.", "No barrier was sought between the gas and its adsorbed state."], "run_times": ["a search for a fragment's poses with the learned potential PET-MAD (79 atoms): 688 s on 16 vCPUs (AMD EPYC).", "a search for a step's saddles with the learned potential PET-MAD (79 atoms): 629 s on 16 vCPUs (AMD EPYC).", "rev-vdW-DF2 search for a saddle and its ends in our DFT code, with the learned potential PET-MAD choosing the steps (79 atoms): 592 s on 16 vCPUs (AMD EPYC).", "rev-vdW-DF2 relaxation of a slab in our DFT code (64 atoms): 23 s on 16 vCPUs (AMD EPYC).", "rev-vdW-DF2 single point on a slab in our DFT code, with a search for lower electronic states, 3 runs (64 to 79 atoms): 11 to 231 s each on 16 vCPUs (AMD EPYC, Intel Xeon).", "r²SCAN+rVV10 single point on a slab in our DFT code, with a search for lower electronic states, 2 runs (64 to 79 atoms): 71 to 130 s each on 16 vCPUs (AMD EPYC).", "optB88-vdW single point on a slab in our DFT code, with a search for lower electronic states, 2 runs (64 to 79 atoms): 18 to 30 s each on 16 vCPUs (AMD EPYC).", "RPBE single point on a slab in our DFT code, with a search for lower electronic states, 2 runs (64 to 79 atoms): 17 to 38 s each on 16 vCPUs (AMD EPYC).", "searches for saddles and their ends with a learned potential, and not DFT (79 atoms): 15 s on one shared H100.", "rev-vdW-DF2 force constants of an adsorbate by finite differences in our DFT code, 3 runs (79 atoms): 338 to 361 s each on 16 vCPUs (AMD EPYC)."]}